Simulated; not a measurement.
{"formula": "La2WO6", "space_group": "P2_12_12_1", "property": "surface energy and band edges", "of": {"face": "(0 1 0)", "terminations": ["half a plane of La2O4, with LaO at 0.36 Å beneath it as cut", "half a plane of La2O4, with La2O4 at 1.08 Å beneath it as cut"]}, "method": {"name": "r²SCAN on a slab", "program": "dft"}, "notes": ["The cut leaves half of one plane on each side, and a face that ends in a whole plane can have very different values.", "The cut breaks 20.8 La–O (2.32 to 3.25 Å) and 1.0 W–O (2.00 Å) bonds per nm², besides 1.0 La–O (3.34 Å) contacts, for the two new faces together.", "The slab's two sides differ, so its energy and stress are their means, and any pair of numbers is in the order of the terminations.", "The slab is bare and stoichiometric. A learned potential (PET-OMat) chose its cut.", "The values leave out spin–orbit coupling.", "The remaining notes are on the crystal's structure and ground state.", "In a wide-gap oxide of Ti, V, Nb, Ta, Mo or W, the gap in r²SCAN is typically 0 to 15% below the measured edge of absorption, by our tests."], "caution": "Some of these results are doubtful; see the notes after them.", "values": {"mean_surface_energy_J_per_m2": null, "ionisation_energy_eV": null, "electron_affinity_eV": null}, "structure": {"cell": {"a": 7.517, "b": 10.39, "c": 12.809}, "sites": [["La", "4a", 0.02, 0.2229, 0.4131], ["La", "4a", 0.0676, 0.0844, 0.9154], ["La", "4a", 0.2367, 0.0476, 0.1739], ["La", "4a", 0.2387, 0.5544, 0.3657], ["W", "4a", 0.0353, 0.3778, 0.1308], ["W", "4a", 0.051, 0.7287, 0.819], ["O", "4a", 0.0011, 0.2928, 0.8162], ["O", "4a", 0.0227, 0.5576, 0.7701], ["O", "4a", 0.0256, 0.2033, 0.081], ["O", "4a", 0.0286, 0.9433, 0.0704], ["O", "4a", 0.0496, 0.5451, 0.2069], ["O", "4a", 0.0986, 0.9474, 0.4814], ["O", "4a", 0.1514, 0.2485, 0.6107], ["O", "4a", 0.1746, 0.6571, 0.9351], ["O", "4a", 0.1747, 0.3042, 0.2485], ["O", "4a", 0.1768, 0.8821, 0.8505], ["O", "4a", 0.1788, 0.8518, 0.2943], ["O", "4a", 0.2509, 0.5897, 0.5556]], "relaxed_in": "r²SCAN", "starting_structure": "a calculated one from the Materials Project", "slab": {"atoms": 144, "thickness_A": 20.8, "surface_cell": {"a": 7.52, "b": 12.81, "gamma": 90.0}}}, "ground_state": {"method": "r²SCAN", "program": "dft", "energy_above_hull_meV_per_atom": 7, "magnetic_order": "none"}, "notes_on_the_results": {"notes": ["As cut, the slab has an electric field inside, from a polar cut or from charge that passes between its sides, and it wasn't relaxed. Another termination of this face needn't have one. Such a field tilts a slab's levels, and makes its energy depend on its thickness. So its figures are unreliable, and none is given as a value.", "The remaining notes are on the crystal's structure and ground state.", "The crystal lies 7 meV per atom above another structure of this formula, one from the Materials Project in space group P2_12_12_1 too but with its atoms arranged differently."], "on_the_method": {"known_error": "None applies, since it gives no value."}}, "run_times": {"this_property": ["The learned potential PET-OMat, first guess at the structure, which DFT may not use (72 atoms): 13 s on 4 vCPUs (AMD EPYC).", "The learned potential PET-OMat, screening and relaxations of candidate slabs, 5 runs: from 10 s (at most 128 atoms) to 15 min (at most 200 atoms, 6 faces) on 16 vCPUs, summing to 30 min.", "r²SCAN relaxation in a fixed cell (72 atoms, 6 k-points, cell with vacuum, 7 steps): 5.3 min on 4 vCPUs (Intel Xeon Platinum 8259CL).", "r²SCAN relaxation in a fixed cell, 5 runs (cell with vacuum): from 1.8 min (72 atoms, 6 k-points, 7 steps) to 3.9 min (144 atoms, 4 k-points, 10 steps) on 16 vCPUs, summing to 15 min.", "r²SCAN single point, 14 runs: from 13 s (72 atoms, 12 k-points) to 5.9 min (144 atoms, 6 k-points, cell with vacuum) on 16 vCPUs, summing to 29 min.", "r²SCAN single point, 2 runs (144 atoms, 40 k-points, cell with vacuum): 5.9 to 13 min each on 32 vCPUs.", "r²SCAN single point with band energies, 5 runs: from 18 s (72 atoms, 8 k-points, bands at 1 k-point) to 10 min (216 atoms, 4 k-points, bands at 12 k-points, cell with vacuum) on 16 vCPUs (Intel Xeon), summing to 23 min.", "HSE06 single point with band energies (72 atoms, 4 k-points, bands at 5 k-points): 2.7 min on 32 vCPUs (Intel Xeon).", "HSE06 single point, 2 runs (cell with vacuum): 70 s (72 atoms, 4 k-points) and 4.5 min (144 atoms, 2 k-points) on 16 vCPUs.", "Together these used 39 vCPU-hours.", "These runs were for 5 cuts of its faces together."]}}